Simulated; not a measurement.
{"formula": "CaLaFeTiO6", "space_group": "Pc", "property": "infrared spectrum", "method": {"name": "r²SCAN+U (U = 2.5 eV on Fe and 1.4 eV on Ti), from the harmonic vibrations at Γ and the Born charges, with those charges from Berry phases, and with the electronic permittivity in HSE06", "program": "dft", "known_error": "In our tests of r²SCAN on 200 measured infrared and Raman lines of 41 crystals, half of the frequencies were within 1.6% and nine in ten within 7%, soft ones worst, but no intensity was compared with a measurement; none of those tests was on a magnet."}, "notes": ["In our tests HSE06's electronic permittivity was 5% below the measured one in MnO, and 7 to 25% below PBEsol+U's in four oxides.", "By symmetry, the optical modes are 28A′ + 29A″, seen in both Raman and infrared spectra.", "Only a few kinds of bond are examined in naming a mode's motion, so it may also stretch others.", "The lines are at their harmonic, transverse frequencies. Stability away from Γ wasn't calculated. Intensities are areas, averaged over directions and for a mole of the formula as it's written. A relative one has the largest as 100. Brackets give the direction of the field that is absorbed. Only the main shares of the kinetic energy are given.", "The remaining notes are on the crystal's structure and ground state.", "In our tests on oxides, the gap in r²SCAN with a U missed measured ones by 0.5 eV on average, and was about as often too wide as too narrow.", "r²SCAN+U can choose the wrong magnetic order, or give one to a crystal that really has none."], "caution": "Some of these results are doubtful; see the notes after them.", "values": {"infrared_active_lines": 57, "strongest_line_cm-1": 226, "its_intensity_km_per_mol": 2071, "total_intensity_km_per_mol": 14387, "highest_polar_longitudinal_frequency_cm-1": 747, "lines": [{"frequency_cm-1": 91, "symmetry": "A′ (⊥ b)", "relative_intensity": 2, "raman_active": true, "kinetic_energy": "La 88%"}, {"frequency_cm-1": 102, "symmetry": "A″ (∥ b)", "relative_intensity": 0, "raman_active": true, "kinetic_energy": "La 85%"}, {"frequency_cm-1": 105, "symmetry": "A″ (∥ b)", "relative_intensity": 0, "raman_active": true, "kinetic_energy": "La 65%, Ca 18%"}, {"frequency_cm-1": 135, "symmetry": "A′ (⊥ b)", "relative_intensity": 0, "raman_active": true, "kinetic_energy": "O 68%, Ca 18%"}, {"frequency_cm-1": 155, "symmetry": "A′ (⊥ b)", "relative_intensity": 47, "raman_active": true, "kinetic_energy": "O 59%, La 21%"}, {"frequency_cm-1": 156, "symmetry": "A″ (∥ b)", "relative_intensity": 24, "raman_active": true, "kinetic_energy": "La 54%, O 32%"}, {"frequency_cm-1": 158, "symmetry": "A′ (⊥ b)", "relative_intensity": 0, "raman_active": true, "kinetic_energy": "La 30%, Ca 30%, Ti 18%"}, {"frequency_cm-1": 159, "symmetry": "A′ (⊥ b)", "relative_intensity": 4, "raman_active": true, "kinetic_energy": "Ca 65%"}, {"frequency_cm-1": 163, "symmetry": "A″ (∥ b)", "relative_intensity": 0, "raman_active": true, "kinetic_energy": "O 48%, Ca 33%"}, {"frequency_cm-1": 165, "symmetry": "A″ (∥ b)", "relative_intensity": 0, "raman_active": true, "kinetic_energy": "Fe 37%, O 30%, La 16%"}, {"frequency_cm-1": 171, "symmetry": "A′ (⊥ b)", "relative_intensity": 27, "raman_active": true, "kinetic_energy": "La 40%, O 33%"}, {"frequency_cm-1": 171, "symmetry": "A″ (∥ b)", "relative_intensity": 3, "raman_active": true, "kinetic_energy": "O 49%, Ca 42%"}, {"frequency_cm-1": 174, "symmetry": "A′ (⊥ b)", "relative_intensity": 7, "raman_active": true, "kinetic_energy": "Ca 39%, Fe 28%"}, {"frequency_cm-1": 178, "symmetry": "A″ (∥ b)", "relative_intensity": 0, "raman_active": true, "kinetic_energy": "O 87%"}, {"frequency_cm-1": 188, "symmetry": "A″ (∥ b)", "relative_intensity": 0, "raman_active": true, "kinetic_energy": "Fe 66%, Ti 31%"}, {"frequency_cm-1": 202, "symmetry": "A″ (∥ b)", "relative_intensity": 25, "raman_active": true, "kinetic_energy": "Ca 66%, O 21%"}, {"frequency_cm-1": 211, "symmetry": "A″ (∥ b)", "relative_intensity": 25, "raman_active": true, "kinetic_energy": "Ca 70%, O 18%"}, {"frequency_cm-1": 224, "symmetry": "A″ (∥ b)", "relative_intensity": 62, "raman_active": true, "kinetic_energy": "Fe 38%, O 29%, Ti 18%"}, {"frequency_cm-1": 226, "symmetry": "A′ (⊥ b)", "relative_intensity": 100, "raman_active": true, "kinetic_energy": "Fe 44%, O 32%"}, {"frequency_cm-1": 228, "symmetry": "A′ (⊥ b)", "relative_intensity": 27, "raman_active": true, "kinetic_energy": "Ca 54%, O 39%"}, {"frequency_cm-1": 237, "symmetry": "A″ (∥ b)", "relative_intensity": 10, "raman_active": true, "kinetic_energy": "O 67%, Fe 24%"}, {"frequency_cm-1": 237, "symmetry": "A′ (⊥ b)", "relative_intensity": 90, "raman_active": true, "kinetic_energy": "Fe 48%, O 27%, Ti 16%"}, {"frequency_cm-1": 250, "symmetry": "A″ (∥ b)", "relative_intensity": 8, "raman_active": true, "kinetic_energy": "O 79%"}, {"frequency_cm-1": 257, "symmetry": "A′ (⊥ b)", "relative_intensity": 12, "raman_active": true, "kinetic_energy": "O 70%"}, {"frequency_cm-1": 276, "symmetry": "A′ (⊥ b)", "relative_intensity": 10, "raman_active": true, "kinetic_energy": "O 83%"}, {"frequency_cm-1": 280, "symmetry": "A′ (⊥ b)", "relative_intensity": 2, "raman_active": true, "kinetic_energy": "O 89%"}, {"frequency_cm-1": 293, "symmetry": "A″ (∥ b)", "relative_intensity": 3, "raman_active": true, "kinetic_energy": "O 74%"}, {"frequency_cm-1": 298, "symmetry": "A″ (∥ b)", "relative_intensity": 13, "raman_active": true, "kinetic_energy": "O 75%"}, {"frequency_cm-1": 304, "symmetry": "A′ (⊥ b)", "relative_intensity": 0, "raman_active": true, "kinetic_energy": "O 94%"}, {"frequency_cm-1": 319, "symmetry": "A′ (⊥ b)", "relative_intensity": 18, "raman_active": true, "kinetic_energy": "O 92%"}, {"frequency_cm-1": 322, "symmetry": "A″ (∥ b)", "relative_intensity": 0, "raman_active": true, "kinetic_energy": "O 80%"}, {"frequency_cm-1": 332, "symmetry": "A″ (∥ b)", "relative_intensity": 2, "raman_active": true, "kinetic_energy": "O 70%"}, {"frequency_cm-1": 339, "symmetry": "A′ (⊥ b)", "relative_intensity": 1, "raman_active": true, "kinetic_energy": "O 97%"}, {"frequency_cm-1": 363, "symmetry": "A″ (∥ b)", "relative_intensity": 6, "raman_active": true, "kinetic_energy": "O 77%, Ti 16%"}, {"frequency_cm-1": 367, "symmetry": "A′ (⊥ b)", "relative_intensity": 12, "raman_active": true, "kinetic_energy": "Ti 45%, O 31%, Fe 23%"}, {"frequency_cm-1": 371, "symmetry": "A′ (⊥ b)", "relative_intensity": 26, "raman_active": true, "kinetic_energy": "Ti 48%, O 31%, Fe 21%"}, {"frequency_cm-1": 372, "symmetry": "A″ (∥ b)", "relative_intensity": 10, "raman_active": true, "kinetic_energy": "Ti 50%, O 26%, Fe 21%"}, {"frequency_cm-1": 375, "symmetry": "A′ (⊥ b)", "relative_intensity": 12, "raman_active": true, "kinetic_energy": "Ti 44%, O 35%, Fe 19%"}, {"frequency_cm-1": 429, "symmetry": "A″ (∥ b)", "relative_intensity": 0, "raman_active": true, "kinetic_energy": "O 79%"}, {"frequency_cm-1": 440, "symmetry": "A′ (⊥ b)", "relative_intensity": 1, "raman_active": true, "kinetic_energy": "O 66%, Ti 20%"}, {"frequency_cm-1": 441, "symmetry": "A′ (⊥ b)", "relative_intensity": 1, "raman_active": true, "kinetic_energy": "O 96%"}, {"frequency_cm-1": 443, "symmetry": "A″ (∥ b)", "relative_intensity": 3, "raman_active": true, "kinetic_energy": "O 62%, Ti 23%"}, {"frequency_cm-1": 450, "symmetry": "A′ (⊥ b)", "relative_intensity": 0, "raman_active": true, "kinetic_energy": "O 81%"}, {"frequency_cm-1": 469, "symmetry": "A″ (∥ b)", "relative_intensity": 0, "raman_active": true, "kinetic_energy": "O 99%", "motion": "stretches Fe–O and Ti–O"}, {"frequency_cm-1": 470, "symmetry": "A″ (∥ b)", "relative_intensity": 0, "raman_active": true, "kinetic_energy": "O 97%", "motion": "stretches Fe–O and Ti–O"}, {"frequency_cm-1": 474, "symmetry": "A′ (⊥ b)", "relative_intensity": 0, "raman_active": true, "kinetic_energy": "O 99%", "motion": "stretches Ti–O and Fe–O"}, {"frequency_cm-1": 483, "symmetry": "A′ (⊥ b)", "relative_intensity": 0, "raman_active": true, "kinetic_energy": "O 100%", "motion": "stretches Fe–O and Ti–O"}, {"frequency_cm-1": 490, "symmetry": "A″ (∥ b)", "relative_intensity": 0, "raman_active": true, "kinetic_energy": "O 95%"}, {"frequency_cm-1": 494, "symmetry": "A′ (⊥ b)", "relative_intensity": 0, "raman_active": true, "kinetic_energy": "O 97%", "motion": "stretches Ti–O and Fe–O"}, {"frequency_cm-1": 516, "symmetry": "A″ (∥ b)", "relative_intensity": 8, "raman_active": true, "kinetic_energy": "O 98%", "motion": "stretches Fe–O and Ti–O"}, {"frequency_cm-1": 517, "symmetry": "A″ (∥ b)", "relative_intensity": 25, "raman_active": true, "kinetic_energy": "O 96%", "motion": "stretches Ti–O and Fe–O"}, {"frequency_cm-1": 526, "symmetry": "A′ (⊥ b)", "relative_intensity": 35, "raman_active": true, "kinetic_energy": "O 99%", "motion": "stretches Ti–O and Fe–O"}, {"frequency_cm-1": 542, "symmetry": "A′ (⊥ b)", "relative_intensity": 26, "raman_active": true, "kinetic_energy": "O 98%", "motion": "stretches Ti–O and Fe–O"}, {"frequency_cm-1": 544, "symmetry": "A″ (∥ b)", "relative_intensity": 0, "raman_active": true, "kinetic_energy": "O 70%, Ti 22%"}, {"frequency_cm-1": 672, "symmetry": "A″ (∥ b)", "relative_intensity": 0, "raman_active": true, "kinetic_energy": "O 98%", "motion": "stretches Fe–O and Ti–O"}, {"frequency_cm-1": 717, "symmetry": "A″ (∥ b)", "relative_intensity": 0, "raman_active": true, "kinetic_energy": "O 100%", "motion": "stretches Ti–O and Fe–O"}, {"frequency_cm-1": 747, "symmetry": "A′ (⊥ b)", "relative_intensity": 0, "raman_active": true, "kinetic_energy": "O 100%", "motion": "stretches Ti–O and Fe–O"}]}, "structure": {"cell": {"a": 5.474, "b": 5.533, "c": 9.497, "beta": 125.18}, "sites": [["Ca", "2a", 0, 0.2071, 0], ["La", "2a", 0.4849, 0.2808, 0.5007], ["Fe", "2a", 0.7397, 0.2508, 0.2497], ["Ti", "2a", 0.2419, 0.2497, 0.7516], ["O", "2a", 0.0672, 0.0318, 0.2889], ["O", "2a", 0.4032, 0.4649, 0.2071], ["O", "2a", 0.4827, 0.0372, 0.7122], ["O", "2a", 0.5682, 0.2658, 0.9963], ["O", "2a", 0.9227, 0.2293, 0.5038], ["O", "2a", 0.9966, 0.456, 0.7921]], "relaxed_in": "r²SCAN+U (U = 2.5 eV on Fe and 1.4 eV on Ti)", "starting_structure": "a calculated one from the Materials Project"}, "ground_state": {"method": "r²SCAN+U", "program": "dft", "energy_above_hull_meV_per_atom": 13, "magnetic_order": "antiferromagnetic"}, "notes_on_the_results": {"notes": ["The second strongest line, at 237 cm⁻¹, is 90% as strong as the strongest, so a small error could make them change places.", "The Born charges, as means over directions and each element's atoms, are 2.45 for Ca, 4.25 for La, 4.43 for Fe, 6.10 for Ti and −2.87 for O. A line's dipole needn't follow from the mean Born charges, since their principal values run from −4.39 to −1.75 for O."]}, "run_times": {"this_property": ["r²SCAN+U finite-difference Γ-point phonons with their ground state (40 atoms, 32 k-points, spin-polarised): 46 min on 16 vCPUs (AMD EPYC).", "r²SCAN+U single point with Berry-phase polarisation, 61 runs (40 atoms, 54 k-points, spin-polarised): 42 s to 1.7 min each on 16 vCPUs, summing to 72 min.", "HSE06 single point (40 atoms, 12 k-points, spin-polarised): 95 s on 16 vCPUs (AMD EPYC).", "HSE06 DFPT permittivity and Born charges with their ground state (40 atoms, 12 k-points, further k-points of its own for the field's response, spin-polarised): 14 min on 32 vCPUs (AMD EPYC).", "Together these used 39 vCPU-hours."]}}